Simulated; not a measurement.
{"formula": "Th3Pt", "space_group": "Cmcm", "property": "optical response and colour of a metal", "method": {"name": "r²SCAN", "program": "dft", "known_error": "In our tests on 21 metals, its reflectance near 633 nm missed the measured one by 4 percentage points in the median, but by 19 to 28 in copper, TiN and AuAl₂, and in an earlier test by 38 in VN."}, "notes": ["The spectrum is that of independent particles, without local fields or spin–orbit coupling. The free electrons' damping isn't calculated, but taken as 0.1 eV. The transitions between bands are smeared by 0.1 eV, and their lifetimes, which would smooth peaks and dips, are left out.", "A reflectance is a flat surface's at normal incidence, and the colour is that of its mirror reflection in daylight. They and ε are means over polarisations. The film is free-standing and has that mean ε, and the sunlight is AM1.5G. The sphere is far smaller than the wavelength, and a value for a range is a mean over photon energy.", "The lowest plasmon is taken as the first energy at which ε₁ rises through zero with an ε₂ under 2, or under 5 if that zero is sharp. The strongest peak of energy loss can lie far higher. Over 8 eV ε₁ often grazes zero, so the plasmon can be many eV wide, and another zero could have counted. Its energy hasn't been tested against measurement."], "values": {"unscreened_plasma_energy_of_free_electrons_eV": 3.86, "least_unscreened_plasma_energy_over_polarisations_eV": 3.51, "polarisation_of_plasmon_and_onset": "along a", "lowest_plasmon_eV": 12.99, "interband_onset_eV": null, "reflectance_percent": {"450 nm": 69, "550 nm": 72, "633 nm": 73, "650 nm": 73}, "permittivity_at_633_nm": {"ε1": -18, "ε2": 28}, "interband_ε2": {"0.5 eV": 135, "0.75 eV": 109, "1 eV": 70, "1.25 eV": 50, "1.5 eV": 41, "2 eV": 27, "3 eV": 9.9, "5 eV": 8.7}, "plasmonic_quality_−ε1/ε2_at_633_nm": 0.65, "colour_CIELAB": {"L*": 88, "a*": -1, "b*": 2, "C*": 2}, "sunlight_absorbed_by_an_opaque_piece_percent": 27, "daylight_through_a_10_nm_film_percent": 16, "width_of_hyperbolic_range_eV": 0.0, "absorption_of_a_small_sphere_in_water_um2_per_um3": {"400 to 700 nm": 12, "700 to 1350 nm": 2.8}, "mean_interband_ε2_from_800_to_2500_nm": 77}, "structure": {"cell": {"a": 3.769, "b": 11.984, "c": 10.227}, "sites": [["Th", "4c", 0, 0.0866, 0.25], ["Th", "8f", 0, 0.3647, 0.0499], ["Pt", "4c", 0, 0.7846, 0.25]], "relaxed_in": "r²SCAN", "starting_structure": "a calculated one from the Alexandria database"}, "ground_state": {"method": "r²SCAN", "program": "dft", "energy_above_hull_meV_per_atom": 8, "magnetic_order": "none"}, "notes_on_the_results": {"notes": ["The free electrons' plasma energy is 3.86 eV (4.3 along a, 3.8 along b and 3.5 along c). The plasmon is given for light polarised along a, where the crystal conducts best. With the transitions between bands, the lowest plasmon lies at 12.99 eV, where that polarisation's ε₁ rises through zero and ε₂, with the free electrons' part, is 0.64.", "For light polarised along a, the ε₂ of the transitions between bands is already over 1 at 0.3 eV, the lowest energy that is looked at, so no onset is given. A clear window, in which it stays under 1 just above the plasmon, is looked for only where the plasmon lies under 5 eV.", "The absorption of a small sphere of it in water has no strong, clear peak between 0.5 and 5 eV, but rises to 59 μm² per μm³ by 5 eV. The sphere's plasmon needs ε₁ near −3.5 and a small ε₂."]}, "run_times": {"this_property": ["r²SCAN single point with independent-particle optics (8 atoms, 288 k-points, 144-point k-mesh for the optics, 201 bands, k·p interpolation between the k-points): 4.7 min on 4 vCPUs (Intel Xeon)."]}}